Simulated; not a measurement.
{"formula": "TlCl", "space_group": "Pm-3m", "property": "the optical frequencies, with the atoms that move in each", "method": {"name": "lattice dynamics at Γ, starting from the crystal as relaxed in LDA", "program": "our DFT code", "run_in": "LDA", "as_run": ["Our DFT code calculated the vibrations at Γ by perturbation theory in LDA, for the relaxed crystal."], "in_general": "The harmonic frequencies at the zone centre of the primitive cell are calculated in the ground state's own method and magnetic order, for a metal or an insulator. They leave out the longitudinal shift, anharmonicity and the rest of the zone, so they can't show that a crystal is stable. Against 15 or more crystals' measurements, r²SCAN's and HSE06's highest frequency was typically 2 or 3% off, more if soft. Our DFT code gives the force constants, or VASP the forces on displaced atoms, from which our own scripts take them. The scripts impose the crystal's symmetry and the acoustic sum rule, and find the modes."}, "notes": ["Our DFT code calculated the vibrations at Γ by perturbation theory in LDA, for the relaxed crystal."], "structure": {"cell": {"a": 3.694}, "sites": [["Tl", "1a", 0, 0, 0], ["Cl", "1b", 0.5, 0.5, 0.5]], "relaxed_in": "LDA", "starting_structure": "a measured one from the Crystallography Open Database"}, "values": {"lowest_optical_vibration_at_Γ_in_cm⁻¹": 64, "highest_vibration_at_Γ_without_the_longitudinal_shift_in_cm⁻¹": 64}, "notes_on_the_results": {"notes": ["Optical vibrations at Γ in cm⁻¹: 64 (×3). Its kinetic energy is 85% Cl and 15% Tl. In a polar crystal these are the transverse frequencies.", "Each element's frequency in cm⁻¹, if one of its atoms moved in every primitive cell, all in step, with the other atoms held, as a root mean square over sites and directions: Tl 25 and Cl 59. That leaves out the forces between an atom and its own copies, the nearest 3.7 Å away, so an atom that moved alone could be far faster. The root mean square of all the frequencies at Γ, with the three acoustic ones as zero, is 45 cm⁻¹."]}, "run_times": {"this_calculation": ["Our DFT code, LDA DFPT Γ-point phonons with their ground state (2 atoms, 250 k-points): 2 s on 4 vCPUs (Intel Xeon)."]}}